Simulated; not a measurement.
{"formula": "GaAlAs2", "space_group": "P-4m2", "property": "a dopant's or impurity's charge states, levels and formation energy", "of": {"defect": "Y on Al's site"}, "series": ["Guests on Al's site in GaAlAs2 (P-4m2)", "Y on Al's site in different crystals"], "results": {"r²SCAN": {"method": {"name": "r²SCAN supercell at one k-point, searched from several starting structures in PBEsol, corrected for its size, and set against HSE06's band edges, with the energies of the states that are stable or nearly so from a larger supercell of 96 atoms at four k-points", "program": "VASP 6.6.1 for the supercells and the alignment of the band edges, and our DFT code for the host's permittivities, gap in HSE06 and competing phases, with our own scripts for the search, the relaxations and the size correction", "known_error": "As it's run here, against 16 measured levels of s and p elements on a site (12 in Si or Ge), this method was 0.09 eV off on average, or 7% of the gap (34% at worst), where guessing mid-gap is 31% off. That passed our mark. It gave no value for 2 more. The tests of the method as it's run here weren't blind: the calculation, and our rules for which values count, were refined after results on those cases had been seen, though nothing was fitted to them. Formation energies were checked only for 8 interstitial 3d metals in Si, and were 0.43 eV (16%) from measured ones on average, and mostly too low.", "formation_energies": "They are VASP's, all shifted by under 0.01 eV, which is our DFT code's difference from it on single points at a charge of 0, each with its own elements. That is because VASP's PAW files here are lighter."}, "values": {"host_band_gap_in_HSE06_eV": 1.85, "stable_charges": [0], "transition_levels": [], "formation_energy_with_fermi_level_at_valence_band_top_eV": {"0": 2.26, "-1": 4.68, "-2": 6.84}, "formation_energy_with_fermi_level_in_mid_gap_eV": 2.26, "growth_for_these_energies": {"favours_the_defect": "most", "chemical_potentials_from_elements_at_0_K_eV": {"Y": -3.64, "Al": -1.25}, "in_equilibrium_with": ["solid AlAs from the Materials Project", "solid YAs from the Materials Project"]}}, "bader_charges": {"method": "Bader's partition of r²SCAN's density in our DFT code, on VASP's structures and spins, in units of e. They are usually much smaller than formal charges.", "by_the_cell's_charge": {"0": {"guest": 1.79, "atom_that_it_replaces": 2.11, "nearest_neighbours": [{"element": "As", "count": 4, "mean_charge": -1.39, "in_the_perfect_crystal": -1.45}]}}}, "second_code": {"method": "Our DFT code repeated the stable states in r²SCAN as single points on VASP's structures and spins, with its own PAW files and its own energies of the elements. It then searched each for a lower electronic state, with the spin free and the atoms held. The structures, the band edges, any change in a larger supercell and any hydrogen-like estimate are taken from the first calculation, so those aren't checked.", "formation_energy_from_the_elements_in_mid_gap": {"VASP_eV": -0.13, "dft_eV": -0.13, "difference_as_percent": 0.7}, "search_by_charge": {"0": "It found no state more than 0.05 eV lower."}}}, "HSE06": {"method": {"name": "HSE06 supercell at one k-point, with the atoms relaxed from where r²SCAN left them after a search in PBEsol, and corrected for its size, with r²SCAN's changes of energy in a larger supercell of 96 atoms at four k-points", "program": "Our DFT code, after the semilocal runs in VASP 6.6.1, with our own scripts for the search, the relaxations and the size correction", "known_error": "As it's run here, against 18 measured levels of s and p elements on a site (13 in Si or Ge), this method was 0.08 eV off on average, or 9% of the gap (36% at worst), and mostly too high, where guessing mid-gap is 32% off. That passed our mark. The tests of the method as it's run here weren't blind: the calculation, and our rules for which values count, were refined after results on those cases had been seen, though nothing was fitted to them."}, "values": {"host_band_gap_eV": 1.85, "stable_charges": [0], "transition_levels": []}}, "DD-RSH-CAM": {"method": {"name": "DD-RSH-CAM supercell at one k-point, with the atoms relaxed from where r²SCAN left them after a search in PBEsol, and corrected for its size, with r²SCAN's changes of energy in a larger supercell of 96 atoms at four k-points", "program": "Our DFT code, after the semilocal runs in VASP 6.6.1, with our own scripts for the search, the relaxations and the size correction", "known_error": "As it's run here, against 16 measured levels of s and p elements on a site (13 in Si or Ge), this method was 0.10 eV off on average, or 10% of the gap (42% at worst), and mostly too high, where guessing mid-gap is 31% off. That passed our mark. It gave no value for 2 more. The tests of the method as it's run here weren't blind: the calculation, and our rules for which values count, were refined after results on those cases had been seen, though nothing was fitted to them."}, "values": {"host_band_gap_eV": 2.01, "stable_charges": [0], "transition_levels": []}}}, "agreement": "The functionals r²SCAN, HSE06 and DD-RSH-CAM agree that this defect stays neutral, with no donor or acceptor level. These results aren't independent: the hybrids start from r²SCAN's structures and spins, or from each other's, and try no other charge, and r²SCAN takes HSE06's band edges.", "formation_energy_from_the_elements_in_mid_gap": {"about": "The guest comes from its element at 0 K, and any atom that it replaces returns to its own, so no compound limits their chemical potentials. The Fermi level is in the middle of HSE06's gap, and each method has its own lowest charge there. The elements have r²SCAN's structures and magnetic orders in each method, but for weak moments and moves worth under 0.05 eV, and any change that r²SCAN found in a larger supercell is added in each. Unless it's noted otherwise, the r²SCAN and rev-vdW-DF2 values are VASP's, shifted by our DFT code's difference from it on single points in r²SCAN. The HSE06 value comes from the same code and supercells as its levels, with no dispersion forces. The rev-vdW-DF2 value comes from single points in VASP on r²SCAN's structures and spins, at each charge within 0.5 eV of the lowest in r²SCAN. HSE06's and rev-vdW-DF2's formation energies haven't been checked against measurements. HSE06's value rests on elemental Y, and a hybrid is poorly suited to a metal with partly filled d bands.", "r²SCAN": {"program": "VASP, shifted towards our DFT code", "charge": 0, "energy_eV": -0.13}, "HSE06": {"program": "our DFT code", "charge": 0, "energy_eV": -0.07, "by_charge_with_fermi_level_at_valence_band_top_eV": {"0": -0.07}}, "rev-vdW-DF2": {"program": "VASP, shifted towards our DFT code", "charge": 0, "energy_eV": 0.2}, "agreement": {"on_the_sign": "they disagree", "spread_eV": 0.33, "spread_as_percent_of_the_mean_size": 248}}, "explaining_quantities": {"about": "These are for the first supercell, and the charges that came out stable, except those whose energy is only an estimate. Each functional relaxes from the last one's structure, and stops once it's predicted to gain under 8 meV more (16 in r²SCAN, after its first step), so distances may be a few hundredths of an Å off its own minimum, or still the last one's. One k-point can split bonds that should be equal, by as much as 6% for a soft centre in a narrow gap, and so a splitting of that size doesn't show a real distortion. A guest's move off its site may be false too. Orbitals are Kohn–Sham ones at the supercell's one k-point, which misses the band edges, and count from that functional's own valence-band top with no correction for the cell's charge, so they aren't transition levels. The nearest atoms needn't all be bonded.", "host_band_edges_on_r²SCAN's_structure_with_the_mean_potentials_aligned": {"r²SCAN": {"valence_band_top_eV": 0.0, "conduction_band_bottom_eV": 1.45}, "HSE06": {"valence_band_top_eV": -0.2, "conduction_band_bottom_eV": 1.65}}, "host_static_permittivity_in_r²SCAN_principal_values": [11.8, 11.8, 11.8], "r²SCAN": {"moments_and_shares": "within VASP's atomic spheres", "nearest_atoms_of_the_replaced_atom_Å": {"As": [2.45, 2.45, 2.46, 2.45]}, "by_charge": {"0": {"no_atom_moved_in_this_functional": true, "nearest_atoms_Å": {"As": [2.7, 2.7, 2.71, 2.71]}, "guest_off_its_site_Å": 0.03, "largest_move_of_a_host_atom_Å": 0.27, "the_cell's_moment_μB": 0, "highest_filled_orbital": {"eV": -0.18, "percent_on_the_guest": 7}, "lowest_empty_orbital": {"eV": 1.96, "percent_on_the_guest": 26}}}}, "HSE06": {"moments_and_shares": "Hirshfeld's and Voronoi's, in our DFT code", "nearest_atoms_of_the_replaced_atom_Å": {"As": [2.45, 2.45, 2.46, 2.45]}, "by_charge": {"0": {"nearest_atoms_Å": {"As": [2.72, 2.72, 2.73, 2.73]}, "guest_off_its_site_Å": 0.03, "largest_move_of_a_host_atom_Å": 0.29, "the_cell's_moment_μB": 0, "highest_filled_orbital": {"eV": -0.21, "percent_on_the_guest": 3}, "lowest_empty_orbital": {"eV": 2.34, "percent_on_the_guest": 12}}}}, "DD-RSH-CAM": {"moments_and_shares": "Hirshfeld's and Voronoi's, in our DFT code", "nearest_atoms_of_the_replaced_atom_Å": {"As": [2.45, 2.45, 2.45, 2.45]}, "by_charge": {"0": {"nearest_atoms_Å": {"As": [2.72, 2.72, 2.73, 2.73]}, "guest_off_its_site_Å": 0.03, "largest_move_of_a_host_atom_Å": 0.3, "the_cell's_moment_μB": 0, "highest_filled_orbital": {"eV": -0.21, "percent_on_the_guest": 4}, "lowest_empty_orbital": {"eV": 2.41, "percent_on_the_guest": 12}}}}}, "structure": {"host": {"relaxed_in": "r²SCAN", "relaxed_by": "our DFT code", "cell": {"a": 4.014, "c": 5.669}, "sites": [["Ga", "1a", 0, 0, 0], ["Al", "1c", 0.5, 0.5, 0.5], ["As", "2g", 0, 0.5, 0.2507]], "starting_structure": "an ordered model of a disordered alloy, made by putting other elements into a structure from the Materials Project or the Crystallography Open Database and relaxing it with the learned potential PET-OMat"}, "defect_in_r²SCAN": {"supercell_vectors_Å": [[-4.014, -8.028, -5.669], [4.014, -8.028, 5.669], [-8.028, 4.014, 5.669]], "the_16_nearest_atoms_from_the_guest_by_charge_Å": {"0": [["As", 0.01, 2.21, 1.55], ["As", -0.01, -2.21, 1.55], ["As", -2.19, -0.02, -1.59], ["As", 2.19, -0.01, -1.6], ["Al", -0.01, 4.02, -0.03], ["Al", 0.02, -4.04, -0.02], ["Al", 4.04, 0.01, -0.02], ["Ga", 2.04, -2.05, 2.86], ["Al", -4.07, -0.03, -0.07], ["Ga", -2.05, 2.04, 2.86], ["Ga", 2.05, 2.06, 2.87], ["Ga", -2.05, -2.05, 2.87], ["Ga", -2.06, 2.02, -2.92], ["Ga", 2.03, 2.02, -2.93], ["Ga", 2.04, -2.05, -2.92], ["Ga", -2.06, -2.05, -2.93]]}}}, "notes": {"on all the methods": ["Charges from +2 to −4 were calculated, in a supercell of 48 atoms whose images lie 10.6 Å apart. There, at one mean-value k-point, away from Γ, VASP relaxed 38 defect structures with PBEsol, and then, with r²SCAN, the best at each charge that the defect held. A relaxation stops, often at its first step in the second functional, once it is predicted to gain under 4 meV more in the first or 8 meV in the second (16 after its first step), and that gain is counted. One that runs out of steps may have up to 50 meV left. The size correction (after Kumagai and Oba) uses a static permittivity of 11.8. Of the structures in PBEsol, 4 began from random distortions, at a charge of 0. Where PBEsol left other forms near the best there, the lowest few were relaxed in r²SCAN too. Last, three in PBEsol began from the best structure of a nearby charge. That stage found no clearly lower state that is counted.", "An electron that might trap itself beside it wasn't sought.", "Only the nearest neighbours are listed, so longer bonds may be left out.", "Every value leaves out spin–orbit coupling, which in r²SCAN narrows the host's gap by 0.10 eV (7%).", "The host was relaxed with its symmetry kept. On a coarser k-mesh that both codes took, VASP's gap with the supercell's PAW files differs from our DFT code's in HSE06 by −0.003 eV (−0.2%), and in DD-RSH-CAM by −0.003 eV (−0.2%).", "DD-RSH-CAM's share of exact exchange comes from the electronic permittivity in r²SCAN, and wasn't made self-consistent. Fitted to the screening in the random-phase approximation on r²SCAN's bands, its inverse range is 1.20 Å⁻¹.", "The search can still miss a lower structure. In 91 settled defects of a random sample, twelve further random starting structures at each charge that they held lowered the least energy at some Fermi level by over 0.1 eV in 11, in r²SCAN's first supercell. The median of those falls was 0.4 eV (17% of the gap), and the largest 1.9 eV. Counting unstable charges too, 27 of 424 states fell by over 0.1 eV. This record's values include no such further random structures.", "To scale any error here, 0.1 eV is 5.4% of this crystal's gap in HSE06. The tests and other runs of ours that the methods' notes cite mostly used earlier builds of the programs."], "on r²SCAN": ["Aligned by the mean electrostatic potential, HSE06's valence-band top lies 0.20 eV below r²SCAN's, and its conduction-band bottom 0.19 eV above r²SCAN's, whose gap is 1.45 eV with the supercell's settings. Unless it is said below, a deep level stays put while those edges move, so its depth changes by that edge's shift.", "With r²SCAN, VASP also relaxed the states that are stable or nearly so in a larger supercell, of 96 atoms whose images lie 13.9 Å apart, and corrected them likewise. That changed their energies by +0.04 eV at 0. In that cell they and the perfect crystal were last relaxed with four k-points in place of one, which by itself changed their energies by up to 0.01 eV. The results include those changes, while the structures are the first cell's. Any other charge takes the change of the nearest one that was repeated. Counting from the valence-band top, the first cell alone gave no level in the gap.", "The defect is neutral at every Fermi level, with no level in the gap.", "At a charge of 0, it has 4 As at 2.70 Å, where Al had 4 As at 2.45 Å.", "These energies put the crystal 4 meV per atom above its competing phases of other formulas, which is within the functional's error, so it is taken as level with them, which narrows the chemical potentials' range or fixes them.", "With the Fermi level at the valence-band top, the formation energy is 9.70 eV at a charge of −3 and 12.96 eV at −4. By these runs those charges are never stable, and in a larger cell the defect may not keep them.", "At a charge of −1, where it isn't stable, the last carriers may be the band's own, which only so small a cell holds near the defect.", "The chemical potentials rest on energies at 0 K in r²SCAN, by our DFT code, of the elements, the host and any competing phases, each relaxed within its symmetry and searched for lower magnetic states in small cells. Those phases were picked from lists of known and predicted crystals by earlier calculations and learned potentials' estimates, so one may have been missed. Unmeasured cells that seem to be only the host with a little of the guest weren't counted.", "The formation energy depends only on the difference between the two chemical potentials, and other pairs may give the same."], "on HSE06": ["Our DFT code then relaxed the perfect cell and five of the defect's structures in HSE06, on the same lattice. The perfect cell's atoms hardly moved. The valence-band top and the gap of 1.85 eV are HSE06's by our DFT code for the crystal's own cell, whose atoms were relaxed likewise, but on a k-mesh and with its symmetry kept. That hardly changed the gap.", "At each structure's end our DFT code searched for a lower electronic state, with the net spin free. The atoms were held in that search, so it can miss a state that is lower only once they have moved. For the states that count it found none more than 0.03 eV lower.", "With r²SCAN, VASP also relaxed the states that are stable or nearly so in a larger supercell, of 96 atoms whose images lie 13.9 Å apart, and corrected them likewise. That changed their energies by +0.04 eV at 0. In that cell they and the perfect crystal were last relaxed with four k-points in place of one, which by itself changed their energies by up to 0.01 eV. HSE06 wasn't run in that cell, and its energies at those charges are given the same changes. Any other charge takes the change of the nearest one that was repeated.", "The defect is neutral at every Fermi level, with no level found in the gap. No positive state was found to be stable in the gap. No negative state was found to be stable in the gap (though the crossing (0/−1) lies only 0.45 eV inside the conduction band).", "Counting from the valence-band top, the study from r²SCAN's energies, in the same gap, has no level in the gap.", "At a charge of 0, it has 4 As at 2.72 Å, where Al had 4 As at 2.45 Å.", "The defect's own relaxation in HSE06 gained 0.00 eV at 0, 0.00 eV at −1, 0.01 eV at −2, 0.01 eV at −3 and 0.01 eV at −4."], "on DD-RSH-CAM": ["Our DFT code then relaxed the perfect cell and five of the defect's structures in DD-RSH-CAM, on the same lattice. The perfect cell's atoms moved by up to 0.01 Å, which gained 0.01 eV, and the defect's structures were given the same moves beforehand. The valence-band top and the gap of 2.01 eV are DD-RSH-CAM's by our DFT code for the crystal's own cell, whose atoms were relaxed likewise, but on a k-mesh and with its symmetry kept. That narrowed the gap by 0.01 eV. DD-RSH-CAM's share of exact exchange falls from 100% at short range to 10% at long range, which is the inverse of the crystal's electronic permittivity, and is half way between at 0.4 Å.", "At each structure's end our DFT code searched for a lower electronic state, with the net spin free. The atoms were held in that search, so it can miss a state that is lower only once they have moved. For the states that count it found none more than 0.03 eV lower.", "With r²SCAN, VASP also relaxed the states that are stable or nearly so in a larger supercell, of 96 atoms whose images lie 13.9 Å apart, and corrected them likewise. That changed their energies by +0.04 eV at 0. In that cell they and the perfect crystal were last relaxed with four k-points in place of one, which by itself changed their energies by up to 0.01 eV. DD-RSH-CAM wasn't run in that cell, and its energies at those charges are given the same changes. Any other charge takes the change of the nearest one that was repeated.", "The defect is neutral at every Fermi level, with no level found in the gap. No positive state was found to be stable in the gap. No negative state was found to be stable in the gap (though the crossing (0/−1) lies only 0.29 eV inside the conduction band).", "Counting from the valence-band top, the study from r²SCAN's energies, in HSE06's gap of 1.8 eV, has no level in the gap.", "At a charge of 0, it has 4 As at 2.72 Å, where Al had 4 As at 2.45 Å.", "At a charge of −2 it can rearrange, but the best such structure that was found misses being stable by 0.76 eV where it comes nearest: it has 4 As at 2.72 to 2.77 Å and 1 Ga at 2.89 Å, where Al had 4 As at 2.45 Å, and lies 0.3 Å off the site, and one Ga atom has moved 1.3 Å towards the defect's site.", "The defect's own relaxation in DD-RSH-CAM gained 0.00 eV at 0, 0.01 eV at −1, 0.02 eV at −2, 0.02 eV at −3 and 0.02 eV at −4."]}, "run_times": ["HSE06 single point, with a search for lower states, in our DFT code (48 atoms): 100 s on 8 vCPUs (AMD EPYC).", "HSE06 relaxation, with a search for lower states, in our DFT code, 6 runs (48 atoms): 65 to 375 s each on 8 vCPUs (AMD EPYC, Intel Xeon).", "HSE06 band edges of the host in our DFT code (4 atoms): 5 s on 16 vCPUs (AMD EPYC).", "HSE06 relaxation of the host's own cell in our DFT code (4 atoms): 9 s on 8 vCPUs (AMD EPYC).", "HSE06 band edges of the host in our DFT code (4 atoms): 15 s on 8 vCPUs (Intel Xeon).", "DD-RSH-CAM single point, with a search for lower states, in our DFT code (48 atoms): 183 s on 8 vCPUs (AMD EPYC).", "DD-RSH-CAM relaxation, with a search for lower states, in our DFT code, 6 runs (48 atoms): 120 to 904 s each on 8 vCPUs (AMD EPYC, Intel Xeon).", "DD-RSH-CAM band edges of the host in our DFT code (4 atoms): 6 s on 16 vCPUs (AMD EPYC).", "DD-RSH-CAM relaxation of the host's own cell in our DFT code (4 atoms): 11 s on 8 vCPUs (AMD EPYC).", "DD-RSH-CAM band edges of the host in our DFT code (4 atoms): 22 s on 8 vCPUs (Intel Xeon).", "HSE06 single point of a reference in our DFT code, 2 runs (1 to 2 atoms): 11 to 20 s each on 8 vCPUs (AMD EPYC).", "r²SCAN single point, with a search for lower states, in our DFT code, 2 runs (48 atoms): 27 to 120 s each on 8 vCPUs (AMD EPYC, Intel Xeon).", "r²SCAN single point of a reference in our DFT code, 2 runs (1 to 2 atoms): 2 to 26 s each on 8 vCPUs (AMD EPYC, Intel Xeon)."]}